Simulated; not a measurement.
{"formula": "YRu4P3", "space_group": "P4/mmm", "property": "orbital make-up of the electronic states", "method": {"name": "r²SCAN, with Löwdin's projections of the states", "program": "our DFT code", "known_error": "In our tests on 61 crystals, our DFT code and VASP agreed within 0.05 eV on a centre and 1 point on a share nine times in ten, but another choice of orbitals often changes a share by 10 to 60% of itself, and typically moves a centre by 0.1 eV, or by 0.3 for an early metal's d and 0.7 for a metal's p."}, "notes": ["Our DFT code projects the states on free atoms' orbitals, made orthogonal by Löwdin's method, and our own script averages over energy, so counts and shares are approximate.", "A shell's centre is the mean energy of the middle 80% of its filled states, over all its element's atoms, and its marks are the means around their 10% and 90% points. Its count includes its share of the bonds, so a formally empty shell has one too.", "Energies are from the Fermi level, and states are counted down to −12 eV, or −17 for Y 4d and P 3p. A shell may have gaps between its marks, so its centre is a mean and needn't be a level. Weight in a distant band can pull a mark far out, and the centre too.", "Densities of states are of both spins, and are converged to about 5%, except beside narrow peaks and in dips. Those at the Fermi level are averaged over about 0.1 eV, so beside a steep edge they take in its tail.", "The rest of the states lies in shells that aren't named, such as most elements' outer s, or in no orbital, as between the atoms. Most metals' empty p shells aren't projected on, so their neighbours' counts and shares take in part of that weight.", "The d shell of Y is wide enough to take in part of the neighbours' states, so its weight in the filled states and at the Fermi level can be too high."], "structure": {"cell": {"a": 4.002, "c": 7.506}, "sites": [["Y", "1a", 0, 0, 0], ["Ru", "4i", 0, 0.5, 0.3141], ["P", "1b", 0, 0, 0.5], ["P", "2h", 0.5, 0.5, 0.1669]], "relaxed_in": "r²SCAN", "starting_structure": "a calculated one from the Alexandria database"}, "values": {"filled_shells": {"Y 4d": {"electrons_per_atom": 2.1, "centre_eV": -3.13, "lower_mark_eV": null, "upper_mark_eV": -0.5}, "Ru 4d": {"electrons_per_atom": 7.4, "centre_eV": -2.66, "lower_mark_eV": -5.8, "upper_mark_eV": -0.6}, "P 3p": {"electrons_per_atom": 3.3, "centre_eV": -5.25, "lower_mark_eV": -6.8, "upper_mark_eV": -2.5}}, "states_at_the_fermi_level_per_eV_per_atom": 0.53, "mean_states_per_eV_per_atom_in_ranges_from_the_fermi_level": {"−1.5 to 0 eV": 0.92, "−0.3 to 0 eV": 0.64, "0 to 0.3 eV": 0.41, "0 to 1.5 eV": 0.31}, "shares_at_the_fermi_level_percent": {"Ru 4d": 74, "P 3p": 8, "Y 4d": 6, "the rest": 12}, "states_at_the_fermi_level_per_eV_per_atom_of_its_element": {"Y 4d": 0.25, "Ru 4d": 0.78, "P 3p": 0.11}}, "ground_state": {"method": "r²SCAN", "program": "our DFT code", "energy_above_hull_meV_per_atom": 49, "magnetic_order": "none"}, "notes_on_the_results": {"notes": ["Part of Y 4d lies far down, among the s bands, which pull its lower mark down to −9.1 eV, so that isn't given as a value.", "Within 1.5 eV of the Fermi level the density of states, per eV and atom and averaged over about 0.1 eV, is highest (1.29) at −1.45 eV. It stays above half of that from −2.18 to −0.18 eV, which reaches beyond those 1.5 eV. Within 1.5 eV of the Fermi level it is lowest (0.25) at +1.05 eV."]}, "run_times": {"this_property": ["Our DFT code, r²SCAN single point with density of states (8 atoms, 405 k-points, 2,304-point k-mesh for the density of states): 32 s on 4 vCPUs (AMD EPYC)."]}}